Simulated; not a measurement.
{"formula": "Li8N2Se", "space_group": "I4_1md", "property": "point defect", "of": {"defect": "interstitial Li"}, "method": {"name": "DD-RSH-CAM supercell at one k-point, with the atoms held where r²SCAN left them after a search in PBEsol, and corrected for its size", "program": "VASP 6.6.1, with our DFT code for the band gap and the permittivities, and pydefect 0.10.1 for the correction"}, "notes": ["Charges from +1 to −1 were calculated, in a supercell of 88 atoms whose images lie 9.9 Å apart. There, at one mean-value k-point, away from Γ, VASP relaxed six defect structures with PBEsol, and then, with r²SCAN, the best at each charge that the defect held. A relaxation stops, often at its first step in the second functional, once it is predicted to gain under 4 meV more in the first or 8 meV in the second, and that gain is counted. One that runs out of steps may have up to 50 meV left. The size correction (after Kumagai and Oba) uses a static permittivity of 18.5 to 18.6 by axis.", "Only its likeliest places were calculated, so a lower one may have been missed. Only the nearest neighbours are listed, so longer bonds may be left out.", "A shallow level's depth isn't the hybrid's own, since the model takes its mass and permittivity from the study in r²SCAN.", "The remaining notes are on the crystal's structure and ground state.", "The gap in r²SCAN is typically 20 to 30% too narrow, by our tests."], "caution": "Some of these results are doubtful; see the notes after them.", "structure": {"cell": {"a": 7.02, "c": 9.897}, "sites": [["Li", "4a", 0, 0, 0], ["Li", "4a", 0, 0, 0.4229], ["Li", "8b", 0, 0.1533, 0.1935], ["Li", "16c", 0.1881, 0.2353, 0.5584], ["N", "8b", 0, 0.2685, 0.3841], ["Se", "4a", 0, 0, 0.7349]], "relaxed_in": "r²SCAN", "starting_structure": "a calculated one from the Materials Project"}, "values": {"host_band_gap_eV": 3.73, "stable_charges": [1, 0], "transition_levels": [{"charges": "+1/0", "above_valence_band_eV": 3.72, "below_conduction_band_eV": 0.01, "kind": "shallow donor"}]}, "ground_state": {"method": "r²SCAN", "program": "our DFT code", "energy_above_hull_meV_per_atom": 0, "magnetic_order": "none"}, "notes_on_the_results": {"notes": ["VASP then ran DD-RSH-CAM on two of the defect's structures and on the perfect cell, with the atoms held. Those are the states that were stable in r²SCAN or might become so, and the hybrid hasn't tested any other charge. The valence-band top is the perfect cell's highest level, moved by r²SCAN's step from its k-point to the true top, and the gap of 3.7 eV is DD-RSH-CAM's by our DFT code. DD-RSH-CAM's share of exact exchange falls from 100% at short range to 20% at long range, which is the inverse of the crystal's electronic permittivity, and is half way between at 0.4 Å.", "As the Fermi level rises through the gap, the defect's charge goes from +1 to 0. (+1/0) is shallow: no deeper state of its electron was found, and a hydrogen-like model with a calculated band mass of 0.36 free-electron masses binds it by roughly 0.014 eV. No negative state was found to be stable in the gap.", "Counting from the valence-band top, the study from r²SCAN's energies, in HSE06's gap of 3.0 eV, has (+1/0) shallow, about 0.014 eV from the conduction-band bottom by a hydrogen-like model.", "At a charge of +1, it has 2 Li at 2.05 to 2.09 Å, 2 N at 2.25 Å and 1 Se at 2.50 Å, and one Li atom has moved 1.0 Å away from it.", "In DD-RSH-CAM some of the charge is in a band at a charge of 0, so that state is left out.", "These further numbers aren't settled. A state at a charge of 0 isn't counted, since some of the charge is in a band. If it is counted, then by DD-RSH-CAM's own states, at +1 and 0, (+1/0) lies 0.14 eV inside the conduction band. The energy of so spread an electron depends on the cell. At its one k-point, the perfect crystal's lowest empty level lies 0.66 eV above the conduction-band bottom, and the electron gains up to 0.37 eV by exchange with itself."], "on_the_method": {"known_error": "This sort of defect wasn't checked systematically, but donors' levels deeper than 0.1 eV were 0.4 eV from measured ones on average, and anion vacancies' 0.2 eV."}}, "run_times": {"this_property": ["Our DFT code, r²SCAN DFPT permittivity and Born charges with their ground state (22 atoms, 75 k-points, further k-points of its own for the field's response): 12 s on 16 vCPUs (AMD EPYC).", "Our DFT code, RPA@r²SCAN dielectric matrix at one q-point with its ground state (22 atoms, 4 k-points, 1,017 empty bands, 150 eV screening cutoff): 38 s on 16 vCPUs (Intel Xeon).", "Our DFT code, DD-RSH-CAM single point (22 atoms, 75 k-points): 3.5 min on 16 vCPUs (Intel Xeon).", "Our DFT code, DD-RSH-CAM's screened stand-in single point with band energies (22 atoms, 75 k-points, bands at 4 k-points): 2.9 min on 16 vCPUs (Intel Xeon).", "Our DFT code, r²SCAN single point (22 atoms, 75 k-points): 10 s on 4 vCPUs (Intel Xeon).", "Our DFT code, HSE06 single point with band energies (22 atoms, 75 k-points, bands at 4 k-points): 1.8 min on 16 vCPUs (Intel Xeon).", "Our DFT code, r²SCAN single point with band energies (22 atoms, 75 k-points, bands at 4 k-points): 12 s on 4 vCPUs (Intel Xeon).", "Our DFT code, r²SCAN DFPT Γ-point phonons, permittivity and Born charges with their ground state (22 atoms, 75 k-points, further k-points of its own for the field's response): 41 s on 16 vCPUs (AMD EPYC).", "pydefect, finite-size charge corrections, 7 runs: 2 to 4 s each on 4 vCPUs, summing to 22 s.", "Its runs, timed or not, include those on the perfect crystal, and the semilocal search for the defect's structures."]}}